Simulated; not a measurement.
{"formula": "ZnS", "space_group": "F-43m", "property": "refractive index and optical absorption", "method": {"name": "r²SCAN by independent particles, moved to HSE06's gap, without excitons, local fields, phonons or spin–orbit coupling", "program": "dft", "known_error": "In our tests on 54 crystals with direct gaps over 1.2 eV, it missed the refractive index measured below the gap by 3% on average, while Abbe numbers were about a quarter too high, and absorption near the edge was often only half the measured."}, "notes": ["The onsets share the error of HSE06's gap. In our tests on 150 semiconductors to which it gave 1 to 4 eV, HSE06 missed the measured gap by 0.3 eV on average, and was up to about 1 eV too narrow in ionic ones.", "The remaining notes are on the crystal's structure and ground state.", "The gap in r²SCAN is typically 20 to 30% too narrow, by our tests."], "values": {"refractive_index_at_long_wavelengths": 2.28, "electronic_permittivity": 5.22, "refractive_index_at_589_nm": 2.37, "abbe_number": 20, "onset_of_direct_absorption_at_1_per_μm_eV": 3.4, "onset_above_band_gap_eV": 0.02, "onset_of_direct_absorption_at_10_per_μm_eV": 4.54, "direct_absorption_at_589_nm_per_μm": 0, "efficiency_of_an_ideal_solar_cell_0.5_μm_thick_by_direct_absorption_percent": 1.7}, "measured": ["The measured electronic permittivity is 5.13 (quoted by Faghaninia et al., Physical Chemistry Chemical Physics, 2016).", "The measured refractive index is 2.265, for light of 2,000 nm, by minimum deviation in a prism, on a natural single crystal (Bond, Journal of Applied Physics, 1965).", "An index that is measured with visible or near-infrared light lies above its long-wavelength limit, and the more so the nearer the light is to the gap.", "Measured: electronic permittivity 5.13 (cubic).", "Measured: electronic permittivity 5.13.", "Measured: refractive index 2.35 (cubic, at 633 nm, bulk, mean index).", "Measured: refractive index 2.37 (zincblende, average index)."], "structure": {"cell": {"a": 5.39}, "sites": [["Zn", "4a", 0, 0, 0], ["S", "4c", 0.25, 0.25, 0.25]], "relaxed_in": "r²SCAN", "starting_structure": "a measured one from the Crystallography Open Database"}, "ground_state": {"method": "r²SCAN", "program": "dft", "energy_above_hull_meV_per_atom": 0, "magnetic_order": "none"}, "notes_on_the_results": {"notes": ["Every transition is moved up by 0.67 eV, which makes the least direct gap 3.38 eV, as in HSE06. That is also its band gap.", "The transition across r²SCAN's least direct gap, at Γ, is allowed: its Kane energy 2|p|²/m is 11 eV, as a mean over polarisations. That is summed over the 3 transitions within about 0.03 eV of the lowest.", "Up to 10 eV, the mean ε₂, smoothed, has peaks of 19 at 7.1 eV and 9.4 at 8.5 eV."]}, "run_times": {"this_property": ["HSE06 single point (2 atoms, 6×6×6 k-mesh): 3 s on 16 vCPUs (Intel Xeon).", "r²SCAN single point with independent-particle optics, 2 runs (2 atoms, 432 k-points): 6 s (1 k-point for the optics, 5 empty bands) and 10 s (9 empty bands) on 4 vCPUs (Intel Xeon).", "Together these used 1.9 vCPU-minutes."]}}